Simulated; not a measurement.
{"formula": "BiTeCl", "space_group": "P6_3mc", "property": "relaxed structure and ground state", "method": {"name": "vdW-DF-cx", "program": "VASP 6.6.1", "in_general": "The crystal is relaxed with density functional theory in VASP, a plane-wave PAW code, using vdW-DF-cx, a nonlocal van der Waals functional, with spin. DFT starts from a learned potential's guess (PET-MAD or PET-OMat) where that lies near the starting structure, and from the starting structure too where the guess goes far. A few collinear magnetic orders are tried wherever a moment survives, and the relaxation keeps the starting symmetry unless such an order lowers it. All this is at 0 K, for perfectly ordered crystals, without zero-point energy, spin–orbit coupling or a Hubbard U. VASP gives the energies, forces and stresses, and our own optimiser moves the atoms and the cell, with the stress corrected for the finite cutoff.", "caveats": ["Spin–orbit coupling, which is left out, may narrow or close this gap. In our tests on 266 insulators with bismuth, pooled over methods from PBE and r²SCAN to hybrids and G₀W₀, it took 0.45 eV off the gap in the median, and up to 1.7."]}, "values": {"volume_Å3_per_atom": 32.52, "density_g_per_cm3": 6.33, "formation_energy_eV_per_atom": -0.638, "band_gap_eV": 1.22, "least_direct_gap_eV": 1.24, "magnetic_order": "none"}, "structure": {"cell": {"a": 4.23, "c": 12.59}, "sites": [["Bi", "2b", "1/3", "2/3", 0], ["Te", "2b", "1/3", "2/3", 0.3596], ["Cl", "2a", 0, 0, 0.1344]], "relaxed_in": "vdW-DF-cx", "starting_structure": "a calculated one from the Materials Project", "before_relaxation": {"space_group": "P6_3mc", "cell": {"a": 4.284, "c": 13.09}, "sites": [["Bi", "2b", "1/3", "2/3", 0], ["Te", "2b", "1/3", "2/3", 0.3668], ["Cl", "2a", 0, 0, 0.126]]}}, "notes_on_the_results": {"notes": ["Relaxed BiTeCl: space group P6_3mc, 6 atoms in the primitive cell, 32.52 Å³ per atom, 6.33 g/cm³", "Neighbours: Bi has 3 Cl at 2.97 Å and 3 Te at 3.02 Å. Te has 3 Bi at 3.02 Å. Cl has 3 Bi at 2.97 Å.", "The strongest bonds, judged by their lengths, form layers, and the shortest contact between those is Te–Cl at 3.74 Å.", "Formation energy: −0.638 eV per atom, from rhombohedral Bi (space group R-3m), trigonal Te (space group P3_121) and Cl₂ molecules.", "Magnetism: no moments survive from a start with parallel spins.", "Band gap (vdW-DF-cx): 1.22 eV, indirect, from a point near k = (0.03, 0.03, 0) to Γ. At their nearest, the two edges' k-points lie 0.09 Å⁻¹ apart. The least direct gap is 1.24 eV, at Γ. Spin–orbit coupling, which is left out, may narrow or close this gap. In our tests on 266 insulators with bismuth, pooled over methods from PBE and r²SCAN to hybrids and G₀W₀, it took 0.45 eV off the gap in the median, and up to 1.7. Here k is in the reciprocal axes of the conventional cell."]}, "run_times": {"this_calculation": ["VASP, vdW-DF-cx single point (6 atoms, 50 k-points, spin-polarised, light settings): 2.8 min on 16 vCPUs (AMD EPYC).", "The learned potential PET-OMat, finite-difference Hessian to precondition DFT's relaxation, 2 runs (6 atoms): 9 to 10 s each on 4 vCPUs (AMD EPYC).", "VASP, vdW-DF-cx relaxation, 2 runs (6 atoms): 2.6 min (50 k-points, 5 steps) and 3.8 min (147 k-points, 4 steps) on 16 vCPUs (AMD EPYC).", "VASP, vdW-DF-cx single point with band energies (6 atoms, 72 k-points, bands at 79 k-points): 58 s on 16 vCPUs (AMD EPYC).", "Together these used 2.7 vCPU-hours."]}}